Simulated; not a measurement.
{"formula": "Ta2FeRuAs2", "space_group": "Pm", "property": "relaxed structure and formation energy", "method": {"name": "r²SCAN", "program": "dft", "known_error": "On compounds other than oxides and halides in our tests, it missed measured formation enthalpies by 0.06 eV per atom and volumes by 1.6% on average. Its competing phases and elements may have used any of our builds. Put on one zero, their energies agreed within 0.13 meV per atom in nine of ten, but about one magnetic run in fifty ended in another state."}, "notes": ["A learned potential took the relaxation's first steps, and DFT finished it. No distortion of lower symmetry was looked for, except any that an order of spins or orbitals brings, so the crystal may be unstable against one.", "The values with spin–orbit coupling rest on a further run, with no atom moved. All the others leave it out.", "The hull is built from a list of measured and predicted phases of these elements, in the same method. Most of those were relaxed by a learned potential and then loosely by DFT, which in a few left the potential's cell as it was.", "In our tests the cohesive energies of 22 transition metals missed by 0.4 eV per atom on average, and a compound carries its elements' errors in proportion.", "A label such as Ta1 counts that element's sites, in the structure's order.", "Our list of phases has no other structure of this formula, so none was compared.", "r²SCAN puts the magnetic metals Cr, Fe and Co too low in energy beside many of their compounds, so one that has been made can seem unstable, most of all where that element is among its competing phases. In our tests, the formation energies of CoSb, Co₂P, Zr₂Co, HfCo₂, FeGe, FeSi and Cr₃Si lay about 0.1 to 0.2 eV per atom above measured ones, but those of Pt's alloys with Cr or Fe (CrPt₃, FePt, FePt₃ and Fe₃Pt) lay about as far below."], "values": {"formation_energy_eV_per_atom": -0.427, "energy_above_hull_meV_per_atom": 46, "cohesive_energy_eV_per_atom": 5.86, "band_gap_eV": 0.86, "gap_is_direct": true, "least_direct_gap_eV": 0.86, "density_g_per_cm3": 11.37, "volume_Å3_per_atom": 16.28, "magnetic_order": "none", "formation_energy_with_spin_orbit_eV_per_atom": -0.424, "band_gap_with_spin_orbit_eV": 0.85, "least_direct_gap_with_spin_orbit_eV": 0.85, "dimensions_of_bonding": 3, "is_polar": true, "nearest_neighbours_Å": {"Ta–Fe": 2.42, "Fe–As": 2.43, "Ta–Ru": 2.53}, "neighbours": {"Ta1, Ta4 and Ta6": "2 Fe at 2.42 to 2.48 Å, 2 Ru at 2.55 to 2.56 Å and 6 As at 2.77 to 3.08 Å", "Ta2": "1 Fe at 2.47 Å, 3 Ru at 2.54 Å and 6 As at 2.84 to 3.03 Å", "Ta3 and Ta8": "3 Fe at 2.49 to 2.51 Å, 1 Ru at 2.58 to 2.60 Å and 6 As at 2.81 to 2.89 Å", "Ta5": "3 Fe (1 at 2.43 and 2 at 2.48 Å), 1 Ru at 2.56 Å and 6 As at 2.79 to 2.97 Å", "Ta7": "4 Ru (3 at 2.53 and 1 at 2.55 Å) and 6 As (2 at 2.94, 3 at 2.98 and 1 at 3.00 Å)", "Fe1, Fe2, Fe3 and Fe4": "4 Ta at 2.42 to 2.51 Å and 4 As at 2.43 to 2.50 Å [FeAs₄ tetrahedron]", "Ru1, Ru2, Ru3 and Ru4": "4 Ta at 2.53 to 2.60 Å and 4 As at 2.54 to 2.59 Å [RuAs₄ tetrahedron, angles 107 to 113°]", "As1": "4 Fe (1 at 2.46, 2 at 2.48 and 1 at 2.50 Å) and 6 Ta (1 at 2.83 and 5 at 2.85 Å)", "As2, As5 and As8": "2 Fe at 2.47 to 2.48 Å, 2 Ru at 2.55 to 2.58 Å and 6 Ta at 2.77 to 3.08 Å", "As3, As4 and As6": "1 Fe at 2.43 to 2.45 Å, 3 Ru at 2.55 to 2.59 Å and 6 Ta at 2.84 to 3.05 Å", "As7": "3 Fe at 2.49 Å, 1 Ru at 2.54 Å and 6 Ta at 2.81 to 2.97 Å"}, "shortest_distances_of_other_pairs_Å": {"Ta–Ta": 3.97}, "lowest_mixture_of_other_formulas": [{"formula": "TaRuAs", "space_group": "F-43m", "share_of_atoms": 0.5, "formation_energy_eV_per_atom": -0.523, "structure_is_by_analogy": true}, {"formula": "TaAs", "space_group": "I4_1md", "share_of_atoms": 0.333, "formation_energy_eV_per_atom": -0.636, "structure_is_from": "the Materials Project"}, {"formula": "Fe", "share_of_atoms": 0.167}], "energy_above_that_mixture_meV_per_atom": 46}, "structure": {"cell": {"a": 7.117, "b": 4.09, "c": 13.618, "beta": 99.71}, "sites": [["Ta", "1a", 0, 0, 0], ["Ta", "1a", 0.2405, 0, 0.749], ["Ta", "1a", 0.4878, 0, 0.4864], ["Ta", "1a", 0.7521, 0, 0.2479], ["Ta", "1b", 0.2347, 0.5, 0.2459], ["Ta", "1b", 0.4795, 0.5, 0.9931], ["Ta", "1b", 0.7387, 0.5, 0.7444], ["Ta", "1b", 0.9888, 0.5, 0.4868], ["Fe", "1a", 0.056, 0, 0.1851], ["Fe", "1a", 0.2999, 0, 0.9332], ["Fe", "1a", 0.8042, 0, 0.4284], ["Fe", "1b", 0.3008, 0.5, 0.4271], ["Ru", "1a", 0.5499, 0, 0.6787], ["Ru", "1b", 0.0516, 0.5, 0.6803], ["Ru", "1b", 0.5543, 0.5, 0.1831], ["Ru", "1b", 0.8033, 0.5, 0.9344], ["As", "1a", 0.1175, 0, 0.3684], ["As", "1a", 0.3573, 0, 0.1183], ["As", "1a", 0.6047, 0, 0.8715], ["As", "1a", 0.8617, 0, 0.6092], ["As", "1b", 0.122, 0.5, 0.8726], ["As", "1b", 0.3599, 0.5, 0.6086], ["As", "1b", 0.6172, 0.5, 0.3725], ["As", "1b", 0.8768, 0.5, 0.1245]], "relaxed_in": "r²SCAN", "before_relaxation": {"source": "a calculated one from the Open Quantum Materials Database", "space_group": "Pm", "cell": {"a": 7.163, "b": 4.117, "c": 13.706, "beta": 99.72}, "sites": [["Ta", "1a", 0, 0, 0], ["Ta", "1a", 0.241, 0, 0.749], ["Ta", "1a", 0.4868, 0, 0.4865], ["Ta", "1a", 0.7507, 0, 0.248], ["Ta", "1b", 0.2331, 0.5, 0.246], ["Ta", "1b", 0.4797, 0.5, 0.9932], ["Ta", "1b", 0.7391, 0.5, 0.7444], ["Ta", "1b", 0.9878, 0.5, 0.4868], ["Fe", "1a", 0.0546, 0, 0.185], ["Fe", "1a", 0.3003, 0, 0.9332], ["Fe", "1a", 0.8029, 0, 0.4287], ["Fe", "1b", 0.2995, 0.5, 0.4273], ["Ru", "1a", 0.5502, 0, 0.6787], ["Ru", "1b", 0.052, 0.5, 0.6803], ["Ru", "1b", 0.5529, 0.5, 0.1832], ["Ru", "1b", 0.8036, 0.5, 0.9344], ["As", "1a", 0.1161, 0, 0.3686], ["As", "1a", 0.3565, 0, 0.1183], ["As", "1a", 0.6053, 0, 0.8715], ["As", "1a", 0.8618, 0, 0.6094], ["As", "1b", 0.1223, 0.5, 0.8725], ["As", "1b", 0.36, 0.5, 0.6089], ["As", "1b", 0.6158, 0.5, 0.3726], ["As", "1b", 0.8753, 0.5, 0.1244]]}}, "notes_on_the_results": {"notes": ["Through its 6 As, each Ta shares faces with 0 to 3 Fe and 1 to 4 Ru, edges with 12 Ta, and corners with 6 Ta (Ta–As–Ta 176 to 180°), 4 to 10 Fe and 2 to 8 Ru. Through its 4 As, each Fe shares faces with 4 Ta, and corners with 12 Ta, 3 to 8 Fe (Fe–As–Fe 108 to 112°) and 4 to 9 Ru. Through its 4 As, each Ru shares faces with 4 Ta, and corners with 12 Ta, 4 to 9 Fe and 3 to 8 Ru (Ru–As–Ru 106 to 109°).", "The formation energy is relative to bcc Ta, ferromagnetic bcc Fe, hcp Ru and black As (not its usual form).", "No moments survive from a start with parallel spins.", "The band gap is direct, at Γ.", "At its size, the gap in r²SCAN is typically 20 to 40% too narrow, by our tests, and can be under half the real one."]}, "run_times": {"relaxation_and_ground_state": ["The learned potential PET-OMat, first guess at the structure, which DFT may not use (24 atoms): 11 s on 4 vCPUs (AMD EPYC).", "r²SCAN single point, 3 runs (24 atoms): from 43 s (30 k-points, spin-polarised) to 51 s (144 k-points) on 16 vCPUs (Intel Xeon), summing to 2.4 min.", "r²SCAN single point (24 atoms, 36 k-points): 79 s on 4 vCPUs (Intel Xeon).", "r²SCAN relaxation (24 atoms, 60 k-points, 5 steps): 54 s on 16 vCPUs (Intel Xeon).", "r²SCAN single point with band energies, 2 runs (24 atoms, 70 k-points): 32 s (bands at 20 k-points) and 80 s (bands at 110 k-points) on 16 vCPUs (Intel Xeon).", "r²SCAN+SOC single point with band energies (24 atoms, 36 k-points, bands at 10 k-points): 1.7 min on 16 vCPUs (Intel Xeon).", "Together these used 1.9 vCPU-hours."]}}